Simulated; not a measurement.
{"formula": "TiFe5", "space_group": "Cmmm", "property": "magnetocrystalline anisotropy and orbital moments", "method": {"name": "r²SCAN with spin–orbit coupling, in the projected form, by second variation, summed by tetrahedra", "program": "dft", "known_error": "On 20 ferromagnetic metals in our tests, given their measured structures and orders, it had the measured easy direction for 16 and the anisotropy constant within a factor of two for 10, but another order can reverse its sign. r²SCAN has no unique form for spins that can tilt. On 60 random magnets with small cells, in the DFT code but with smearing, older PAW data and coarser k-meshes, the spin–orbit part in its multicollinear form, which we trust less, differed from the projected form's by a median of 21%, and had the other sign for 6. In the projected form, second variation came within 10% of self-consistent runs for 56 of the 58 of those that had both."}, "notes": ["The anisotropy field is 2K/M, the magnetic hardness is √(K/μ₀M²), and the bound on the energy product is for a coercivity as large as that field.", "The anisotropy is for 0 K, and includes the dipolar energy. We haven't tested the orbital moments against measurements.", "An element's sites are numbered as they come in the structure.", "The remaining notes are on the crystal's structure and ground state.", "r²SCAN puts the magnetic metals Cr, Fe and Co too low in energy beside many of their compounds, so one that has been made can seem unstable, most of all where that element is among its competing phases.", "r²SCAN can give a metal moments that are too large, or that the real one lacks, and can choose the wrong order."], "values": {"anisotropy_constant_MJ_per_m3": 0.27, "anisotropy_energy_meV_per_magnetic_atom": 0.025, "easy_axis": "a", "hard_axis": "c", "direction_is_clear_of_the_k_point_error": true, "anisotropy_field_T": 0.41, "magnetic_hardness_parameter": 0.35, "bound_on_the_energy_product_kJ_per_m3": 408, "spin_magnetisation_T": 1.67, "orbital_moments_μB": {"spins along a": {"Ti": -0.019, "Fe1": 0.05, "Fe2": 0.048, "Fe3": 0.047}, "spins along b": {"Ti": -0.019, "Fe1": 0.05, "Fe2": 0.047, "Fe3": 0.049}}}, "structure": {"cell": {"a": 4.096, "b": 8.834, "c": 4.033}, "sites": [["Ti", "2a", 0, 0, 0], ["Fe", "2c", 0.5, 0, 0.5], ["Fe", "4i", 0, 0.3305, 0], ["Fe", "4j", 0, 0.1721, 0.5]], "relaxed_in": "r²SCAN", "starting_structure": "a calculated one from the Alexandria database"}, "ground_state": {"method": "r²SCAN", "program": "dft", "energy_above_hull_meV_per_atom": 31, "magnetic_order": "ferrimagnetic"}, "notes_on_the_results": {"notes": ["Spin–orbit coupling is added to the collinear state by second variation. In r²SCAN the spin moments within atomic spheres are Ti −1.04, Fe1 2.63, Fe2 2.53, Fe3 2.52 μB. The magnetic atoms are taken to be those of Fe1, Fe2 and Fe3.", "The easiest direction is a. Spins along b cost 0.0246 meV per magnetic atom more, and along c, the hardest, 0.0728. The barrier between the first two is K = 0.270 MJ/m³, to within about 0.016 from the k-points and how they are summed.", "In meV per magnetic atom, the energy along b less that along a is made of +0.0207 from spin–orbit coupling in second variation with smearing, +0.0008 from removing the smearing and +0.0030 from the dipolar fields between the atoms (without a sample's shape). Half the change in each element's spin–orbit energy is Ti −0.0003, Fe +0.0207. That splits what two elements cause together equally between them, and would add up to the first part if second order were exact.", "Orbital moments are means over a site's atoms, projected on orthogonalised (Löwdin) atomic orbitals, in second variation, and positive where parallel to the atom's spin.", "The dipolar part is summed over the spin density of the run without spin–orbit coupling. It leaves out each atom's field on itself, taking an atom to be all the points that lie nearest to it.", "In its projected form, r²SCAN sees the spin density only along the direction that is being tested, so a tilt of the spins away from that direction has no exchange field.", "The finest k-mesh has 5,184 points. The directions' energies are summed on it by tetrahedra, which have no smearing but converge more slowly with the k-mesh. The density, the spin and orbital moments and the elements' shares have a Gaussian smearing of 0.1 eV. The PAW data and the cutoff, of 561 eV, are the defaults of the DFT code."]}, "run_times": {"this_property": ["r²SCAN single point (6 atoms, 648 k-points, spin-polarised): 20 s on 4 vCPUs (Intel Xeon).", "NumPy and SciPy, dipolar sum over the spin density: 4 s on 4 vCPUs (Intel Xeon).", "r²SCAN single point with force-theorem magnetic anisotropy, continued from the converged state (6 atoms, 648 k-points, 5,184-point k-mesh for the non-self-consistent bands, spin-polarised): 3.6 min on 4 vCPUs (Intel Xeon).", "Together these used 16 vCPU-minutes."]}}